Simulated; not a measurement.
{"formula": "TiO2", "space_group": "I4/mmm", "property": "orbital make-up of the electronic states", "method": {"name": "r²SCAN, with Löwdin's projections of the states", "program": "our DFT code", "known_error": "In our tests on 61 crystals, our DFT code and VASP agreed within 0.05 eV on a centre and 1 point on a share nine times in ten, but another choice of orbitals often changes a share by 10 to 60% of itself, and typically moves a centre by 0.1 eV, or by 0.3 for an early metal's d and 0.7 for a metal's p."}, "notes": ["Our DFT code projects the states on free atoms' orbitals, made orthogonal by Löwdin's method, and our own script averages over energy, so counts and shares are approximate.", "A shell's centre is the mean energy of the middle 80% of its filled states, over all its element's atoms, and its marks are the means around their 10% and 90% points. Its count includes its share of the bonds, so a formally empty shell has one too.", "What a shell has below the lowest energy that is counted, as in the 2s bands of N, O and F, is left out, so its count can be short.", "Energies are from the valence-band top, and states are counted down to −12 eV. A shell may have gaps between its marks, so its centre is a mean and needn't be a level. Weight in a distant band can pull a mark far out, and the centre too.", "The shares of the highest filled and the lowest empty state are means over any states that are degenerate with them. Those within 0.3 eV can differ, since a flatter band nearby can outweigh that state.", "The rest of the states lies in shells that aren't named, such as most elements' outer s, or in no orbital, as between the atoms. Most metals' empty p shells aren't projected on, so their neighbours' counts and shares take in part of that weight.", "The remaining notes are on the crystal's structure and ground state.", "The gap in r²SCAN is typically 20 to 30% too narrow, by our tests."], "values": {"filled_shells": {"Ti 3d": {"electrons_per_atom": 2.0, "centre_eV": -3.24, "lower_mark_eV": -4.5, "upper_mark_eV": -1.5}, "O 2p": {"electrons_per_atom": 4.9, "centre_eV": -2.48, "lower_mark_eV": -4.3, "upper_mark_eV": -0.7}}, "shares_within_0.3_eV_of_the_valence_band_top_percent": {"O 2p": 97, "Ti 3d": 2, "the rest": 1}, "shares_within_0.3_eV_of_the_conduction_band_bottom_percent": {"Ti 3d": 97, "O 2p": 3}, "shares_of_the_highest_filled_state_percent": {"O 2p": 99, "the rest": 1}, "shares_of_the_lowest_empty_state_percent": {"Ti 3d": 100}}, "structure": {"cell": {"a": 8.698, "c": 3.762}, "sites": [["Ti", "8i", 0.2911, 0, 0], ["O", "8h", 0.1601, 0.1601, 0], ["O", "8j", 0.1512, 0.5, 0]], "relaxed_in": "r²SCAN", "starting_structure": "a calculated one from the Alexandria database"}, "ground_state": {"method": "r²SCAN", "program": "our DFT code", "energy_above_hull_meV_per_atom": 44, "magnetic_order": "none"}, "notes_on_the_results": {"notes": ["The remaining notes are on the crystal's structure and ground state.", "The crystal's relaxation began in space group I4/m with 12 atoms in the primitive cell, and ended within 0.03 Å of the higher symmetry of space group I4/mmm.", "The crystal lies 44 meV per atom above another structure of this formula, a measured one (COD 7206075) in space group I4_1/amd.", "Another structure of this formula, a measured one (COD 9001681) in space group P4_2/mnm, lies 30 meV per atom below the crystal."]}, "run_times": {"this_property": ["Our DFT code, r²SCAN single point with density of states (12 atoms, 7×7×7 k-mesh, 16×16×16 k-mesh for the density of states): 42 s on 16 vCPUs (Intel Xeon)."]}}